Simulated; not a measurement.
{"formula": "Ti6FeAl2", "space_group": "P-62m", "property": "altermagnetism and spin splitting", "method": {"name": "r²SCAN", "program": "dft", "known_error": "Its classing of a given order agreed with a second analysis for all 137 antiferromagnets in our tests, so it is as sure as the calculated order and structure."}, "notes": ["The remaining notes are on the crystal's structure and ground state.", "r²SCAN puts the magnetic metals Cr, Fe and Co too low in energy beside many of their compounds, so one that has been made can seem unstable, most of all where that element is among its competing phases."], "caution": "The crystal's structure or ground state is in some doubt; see the notes after the results.", "structure": {"cell": {"a": 7.442, "c": 3.023}, "sites": [["Ti", "3f", 0.3867, 0, 0], ["Ti", "3g", 0.7476, 0, 0.5], ["Fe", "1a", 0, 0, 0], ["Al", "2d", "1/3", "2/3", 0.5]], "relaxed_in": "r²SCAN", "starting_structure": "a calculated one from the Alexandria database"}, "values": {"is_altermagnet": false, "largest_spin_moment_within_a_sphere_μB": 0.5}, "ground_state": {"method": "r²SCAN", "program": "dft", "energy_above_hull_meV_per_atom": 60, "magnetic_order": "antiferromagnetic", "kind_of_order_is_decided_in_this_method": false}, "notes_on_the_results": {"notes": ["In the calculated order, spins are opposed in all of the Ti1–Ti1 pairs at 3.02 Å and in all at 4.00 Å. An element's sites are numbered as they come in the structure. The real crystal's pattern can be another.", "It isn't an altermagnet, since a translation takes one spin's atoms to the other's, which makes the two spins' bands the same at every k-point. None of the orders that were searched is one.", "The remaining notes are on the crystal's structure and ground state.", "The magnetic order is undecided, since the lowest states are too close to rank with confidence. DFT often gives a metal weak moments that the real one lacks, so this one's may not be real.", "In its magnetic order, a distortion strains the crystal by up to 0.4% and shifts atoms by up to 0.04 Å, which is averaged out in the structure that is given."]}}